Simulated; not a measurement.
{"formula": "Y2Ni3Si5", "space_group": "Ibam", "property": "surface energy and work function", "of": {"face": "(1 1 0)", "terminations": ["half a plane of Y, with Si at 0.65 Å beneath it as cut", "half a plane of Y, with 2 Si at 0.75 Å beneath it as cut"]}, "method": {"name": "r²SCAN on a slab", "program": "dft", "known_error": "In our r²SCAN tests, work functions were 0.2 eV too low on average and up to 0.7 (37 faces of 16 crystals), and five elements' mean surface energies within 21% of measurement; compounds' are untested."}, "notes": ["The slab has no spin, so any moment that Ni would take up at the face is left out.", "The surface stress is rough: in our test on one face of a metal, it went from 0.8 to 1.9 N/m with the mesh and the thickness.", "The cut leaves half of one plane on each side, and a face that ends in a whole plane can have very different values.", "The cut breaks 19.4 Y–Si (2.85 to 3.11 Å), 14.6 Y–Ni (2.97 to 3.22 Å), 12.1 Ni–Si (2.27 to 2.61 Å) and 4.9 Si–Si (2.46 Å) bonds per nm², for the two new faces together.", "The slab's two sides differ, so its energy and stress are their means, and any pair of numbers is in the order of the terminations.", "The slab is bare and stoichiometric. A learned potential (PET-OMat) chose its cut and starting positions, from which r²SCAN relaxed it, with its middle held. A reconstruction may have been missed, and no other thickness was tried."], "values": {"mean_surface_energy_J_per_m2": 1.72, "work_function_eV": [3.87, 4.03], "mean_tensile_surface_stress_averaged_over_directions_N_per_m": 1.4, "outer_atoms_move_out_from_slab_middle_A": [{"Y": -0.2}, {"Y": -0.17}]}, "structure": {"cell": {"a": 9.553, "b": 11.052, "c": 5.637}, "sites": [["Y", "8j", 0.2371, 0.3693, 0], ["Ni", "4a", 0, 0, 0.25], ["Ni", "8j", 0.1136, 0.6334, 0], ["Si", "4b", 0.5, 0, 0.25], ["Si", "8g", 0, 0.236, 0.25], ["Si", "8j", 0.1503, 0.108, 0]], "relaxed_in": "r²SCAN", "starting_structure": "a calculated one from the Materials Project", "slab": {"atoms": 80, "thickness_A": 14.5, "surface_cell": {"a": 7.83, "b": 11.17, "gamma": 70.3}}}, "ground_state": {"method": "r²SCAN", "program": "dft", "energy_above_hull_meV_per_atom": 0, "magnetic_order": "none"}, "notes_on_the_results": {"notes": ["Another cut of this face gives 1.71 J/m², as the mean of its two sides."]}, "run_times": {"this_property": ["The learned potential PET-OMat, first guess at the structure, which DFT may not use (20 atoms): 12 s on 4 vCPUs (AMD EPYC).", "The learned potential PET-OMat, screening and relaxations of candidate slabs, 4 runs: from 14 s (at most 112 atoms) to 2.8 min (at most 112 atoms, 13 faces) on 16 vCPUs (Intel Xeon), summing to 5.8 min.", "r²SCAN relaxation in a fixed cell, 2 runs (cell with vacuum, 5 steps): 6 s (60 atoms, 25 k-points) and 8 s (120 atoms, 12 k-points) on one H100 GPU.", "r²SCAN relaxation in a fixed cell, 2 runs (cell with vacuum): 44 s (40 atoms, 49 k-points, 5 steps) and 6.5 min (80 atoms, 20 k-points, 6 steps) on 16 vCPUs.", "r²SCAN single point, 7 runs: from 57 s (20 atoms, 900 k-points) to 4.5 min (40 atoms, 315 k-points) on 16 vCPUs, summing to 16 min.", "r²SCAN single point (20 atoms, 686 k-points): 86 s on 4 vCPUs (Intel Xeon 6975P-C).", "Together these used 7.8 vCPU-hours and 14 s of an H100.", "These runs were for 4 cuts of its faces together."]}}